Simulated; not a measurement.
{"formula": "GdAlO3", "space_group": "Pnma", "property": "barrier to an ion's migration", "of": {"ion": "Gd", "charge": 3, "mechanism": "vacancy", "path": "the easiest"}, "method": {"name": "HSE06 in a supercell, on paths from nudged elastic bands in the learned potential PET-OMat", "program": "The DFT code, with UPET 0.3.1 and ASE 3.30 for the paths", "known_error": "In our tests on 21 barriers of charged defects in insulators, nearly all of them vacancies, HSE06 missed the measured one by 0.16 eV on average and was too low in 17, where r²SCAN missed by 0.13 eV; none of those had a charge of over 2, for which supercells err more; the highest of those barriers is about 2.7 eV; none of those tests was on a magnet."}, "notes": ["The barrier is the least energy, above the lowest form of one isolated vacancy, at which the hops that were found join into an endless path. The energy to make the vacancy, its binding to other defects, and zero-point motion are left out.", "The potential's own figures and the size corrections come from structures that the learned potential PET-OMat relaxed and DFT didn't. The potential was trained on PBE, and has no notion of charge.", "Each energy has its own size correction, for the strain between the defect and its periodic copies, which the potential finds in a cell of 320 atoms. By a sum over point charges, the charge's interaction with its copies makes the barrier too high by about 2.0 eV divided by the static permittivity, which wasn't calculated.", "HSE06 samples the supercell's whole zone with one special k-point.", "Fixed settings of the search for hops, unless a run says otherwise: BFGS relaxes the defect's forms to 0.015 eV/Å or for 150 steps, whichever comes first. Each hop is first relaxed halfway along, in up to 5 of the roomiest ways past the atoms in between. Only hops that may bear on a barrier, and a few more, get a band, by one of those ways. Another way gets one only if its middle lies below that band's top, so a lower way can be missed. A band starts with 5 to 9 images between its ends, and has springs of 1 eV/Å² and the improved tangent. FIRE moves it to 0.3 eV/Å or for 25 steps, and then, with its top image climbing and looser limits for the others, to 0.04 eV/Å or for 80 steps. A band that passes a resting place is split there. A top image that hasn't settled is then moved on its own, by BFGS. A hop is given up if its ends relax to other places, if over 0.12 eV/Å is left on its top image, or if an atom jumps over 2.2 Å between images. In a larger cell BFGS relaxes each form and saddle to 0.01 eV/Å or for 110 steps, with a saddle kept from moving along its band. Any band still running 120 minutes into the search is stopped, and so is any relaxation at 180 minutes.", "Fixed settings of DFT's correction of a hop: it takes up to 10 quasi-Newton steps, which start from the potential's force constants and move no atom over 0.2 Å. They end once the next is predicted to change the energy by under 0.02 eV, or 0.06 after the last that is allowed, and that change is added. A saddle whose first forces reach 0.15 eV/Å (rms) is also tested by a step off it, if any step is left. HSE06 takes its own such steps after the semilocal functional's, from that one's geometry and force constants wherever it has settled the cell.", "The remaining notes are on the crystal's structure and ground state.", "The gap in r²SCAN is typically 20 to 30% too narrow, by our tests.", "r²SCAN can choose the wrong magnetic order, or give one to a crystal that really has none."], "caution": "Some of these results are doubtful; see the notes after them.", "values": {"barrier_eV": 4.3, "path_crosses_the_crystal": "along b", "hops_calculated_in_DFT": [{"between": "two Gd sites", "length_Å": 3.75, "saddle_above_the_lowest_form_eV": 4.3}, {"between": "two Gd sites", "length_Å": 3.8, "direction": "along ⟨101⟩", "saddle_above_the_lowest_form_eV": 4.42}, {"between": "two Gd sites", "length_Å": 3.67, "direction": "along ⟨101⟩", "saddle_above_the_lowest_form_eV": 4.72}], "neighbours_of_the_moving_ion": {"at_the_limiting_saddle": "4 O at 2.11 to 2.19 Å and 4 Al at 2.80 to 2.85 Å", "nearest_other_atom_there": "O at 2.83 Å", "nearest_O_there_had_they_not_moved": "1.63 to 2.15 Å", "nearest_O_when_it_is_on_its_lattice_site": "8 at 2.30 to 2.62 Å"}, "size_correction_in_the_barrier_eV": -0.02, "by_the_learned_potential_alone": {"barrier_eV": 4.05, "energies_along_the_limiting_hop_without_size_correction_eV": [0.0, 0.45, 1.47, 3.0, 4.07, 3.1, 1.53, 0.47, 0.0], "limiting_hop_bows_by_Å": 0.1}}, "structure": {"cell": {"a": 5.307, "b": 7.444, "c": 5.247}, "sites": [["Gd", "4c", 0.0396, 0.25, 0.4911], ["Al", "4a", 0, 0, 0], ["O", "4c", 0.4849, 0.25, 0.5742], ["O", "8d", 0.2147, 0.5395, 0.7152]], "relaxed_in": "r²SCAN", "starting_structure": "a measured one from the Crystallography Open Database"}, "ground_state": {"method": "r²SCAN", "program": "dft", "energy_above_hull_meV_per_atom": 0, "magnetic_order": "antiferromagnetic"}, "notes_on_the_results": {"notes": ["The supercell has 80 atoms and repeats every 10.5 Å, with the crystal's lattice held. The vacancy is made by removing Gd³⁺, against a uniform background charge, so no polaron goes with it. A real vacancy may take a lower charge than that. The lattice is r²SCAN's, and HSE06's own could give another barrier. The potential has no notion of charge, so its own energies may be those of another charge.", "For comparison, r²SCAN by the DFT code puts the limiting saddle 4.40 eV above the same form of the vacancy, with the same correction for the cell's size, where HSE06 has 4.30.", "The supercell's net moment is 7.0 μB with the vacancy at rest, and 7.0 at the saddle, where the moving Gd has 6.8. Each was started from one pattern of spins, and other states of the spins or orbitals, which weren't searched, could shift the barrier. Hops that differ only in the spins of their two sites count as one, so another of them may be lower.", "On the vacancy and the saddle as r²SCAN had relaxed them, HSE06 found forces of 0.03 and 0.04 eV/Å (rms), for which the change from relaxing, under 0.02 eV, was only estimated.", "HSE06's barrier was sought only for the easiest path. In the semilocal functional, the easiest path takes 4.40 eV, and joining hops into one network in all three directions takes 4.53 eV, by a calculation that rests partly on structures which only the potential relaxed.", "For such a defect a potential can be much farther from DFT than for a simple ion in a salt. The potential's own barrier is rough, as any over 3 eV is, since a potential learns few cells that are so squeezed. To the potential this lattice is squeezed, with a mean pressure of 5.3 GPa, which can shift its own values. PET-OMat takes no spins as input, and learned mostly from parallel ones.", "In the supercell the potential has 4.07 eV for the saddle that limits its own easiest path, and on the same structures, with no atom moved, a second potential, MACE-MPA-0, has 4.02 eV.", "The search follows a limited number of forms and hops, and can miss a lower path. Of 6 candidate hops, 3 were followed to a saddle."]}, "run_times": {"this_property": ["PBEsol+U single point (20 atoms, 18 k-points, spin-polarised): 13 s on 4 vCPUs (AMD EPYC).", "HSE06 single point, 6 runs (spin-polarised): from 52 s (20 atoms, 3×3×3 k-mesh) to 6.2 min (79 atoms, 1 k-point, charged cell) on 16 vCPUs (AMD EPYC), summing to 25 min.", "r²SCAN single point, 9 runs (spin-polarised): from 16 s (20 atoms, 3×3×3 k-mesh) to 49 s (79 atoms, 1 k-point, charged cell) on 4 vCPUs (AMD EPYC), summing to 6.3 min.", "The learned potential PET-OMat, relaxations and nudged elastic bands for a vacancy's hops, then single points of the smaller cell in MACE-MPA-0 (79 atoms, at least 3 paths, minima and saddles relaxed again with 319 atoms): 4.0 min on 16 vCPUs (AMD EPYC).", "The learned potential PET-OMat, finite-difference Hessian to precondition DFT's steps, 4 runs (79 atoms): 58 to 80 s each on 4 vCPUs (AMD EPYC), summing to 4.7 min.", "Together these used 8.5 vCPU-hours."]}}